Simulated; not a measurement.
{"formula": "MnPd3O6", "space_group": "Cmmm", "property": "Bader charges", "method": {"name": "r²SCAN+U (U = 1.7 eV on Mn), with Bader's analysis of the density", "program": "our DFT code", "known_error": "In our tests on over 100 crystals, our DFT code's and VASP's mean charges of an element differed by 0.01 e in the median, and by about 0.3 e at most, in perchlorates, where our DFT code's match a calculation with all the electrons."}, "notes": ["Sites are numbered by element in the order of the structure's list, and are given only where an element's atoms differ by 0.05 e or more.", "A Bader charge is not an oxidation state: in a salt it's usually smaller, and in an alloy it also counts how the atoms share the space.", "Our own script averages the atoms' charges, and gives any maximum of the density on a bond between two like atoms of a non-metal or metalloid to those atoms.", "The remaining notes are on the crystal's structure and ground state.", "In our tests on oxides, the gap in r²SCAN with a U missed measured ones by 0.5 eV on average, and was about as often too wide as too narrow.", "r²SCAN+U can choose the wrong magnetic order, or give one to a crystal that really has none."], "values": {"mean_charges_e": {"Mn": 1.62, "Pd": 1.31, "O": -0.92}, "charges_of_unlike_sites_e": {"Pd1": 1.0, "Pd2": 1.46, "O1": -1.01, "O2": -0.88}, "mean_basin_volumes_Å3": {"Mn": 9.8, "Pd": 12.8, "O": 10.6}}, "structure": {"cell": {"a": 7.15, "b": 9.997, "c": 3.125}, "sites": [["Mn", "2a", 0, 0, 0], ["Pd", "2b", 0.5, 0, 0], ["Pd", "4f", 0.25, 0.25, 0.5], ["O", "4j", 0, 0.1528, 0.5], ["O", "8p", 0.2088, 0.3732, 0]], "relaxed_in": "r²SCAN+U (U = 1.7 eV on Mn)", "starting_structure": "a calculated one, made by putting other elements into a structure from the Materials Project or the Crystallography Open Database and relaxing it with the learned potential PET-OMat"}, "ground_state": {"method": "r²SCAN+U", "program": "our DFT code", "energy_above_hull_meV_per_atom": 13, "magnetic_order": "antiferromagnetic"}, "run_times": {"this_property": ["Our DFT code, r²SCAN+U single point with Bader charges (20 atoms, 384 k-points, spin-polarised): 34 s on 16 vCPUs (AMD EPYC)."]}}